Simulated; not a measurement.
{"series": "On surfaces of HfF₄, a metal atom takes 3 hfac in exchange for the surface's halide", "what_changes": "the face or the site", "about": "These values are gathered from the members' own records, and the series may have further members that aren't given here. A pair of members is compared in the methods that have both. The methods disagree on it if two put it in opposite orders, each by more than any stated margin, and it's otherwise too close to tell if one is within that margin. Signs are counted likewise. A percentage is null where the mean size is within the margin. Agreement between methods doesn't show that they're right.", "quantities": [{"quantity": "the energy to take up the last ligand from its acid, in eV", "methods_and_checks": ["A model of a step in thermal atomic layer etching. Materials and reagents are varied systematically, so this pair needn't be a known or workable etch. Each value is the energy of its equation's right side less the left, so a large positive one is a very unfavourable step. What isn't in square brackets is a gas. Each gas is the one written molecule, though some would condense or form dimers, as those of Al and Ga do strongly. Plane-wave PAW DFT, with no zero-point terms. Learned potentials proposed the structures, r²SCAN+rVV10 converged them, and any other method is a single point on those. RPBE has no dispersion term, so can put a state that dispersion binds, as it does a large adsorbed molecule, far too high. This sort missed our check against the temperatures at which chlorosilanes and TiCl₄ begin to etch fluoride powders, which tests only an order. Over 17 cases, the energy of an atom's whole removal from one flat face in r²SCAN+rVV10 put 28 of 38 like pairs (74%) in the measured order, where the mark was 75% and chance gives 50%. Those cases rest on seven slabs, and no other ligand or sort of surface was tested. With two or more ligands on the atom, one search alone can miss a far lower form. "], "members": [{"member": "HfF₄(-111)", "note": "[Hf with 2 hfac] + Hhfac → [Hf with 3 hfac] + HF. hfac is hexafluoroacetylacetonate. By a learned potential, the surface with 3 hfac on its Hf atom and 3 F fewer is metastable by about 0.5 eV. This slab ends otherwise than ZrF₄'s of the same face, with two terminal F on the site for one, so their difference isn't the element's.", "r²SCAN+rVV10": 0.09, "HSE06-D3(BJ)": 0.58, "rev-vdW-DF2": 0.58, "ωB97M-V": 0.1}, {"member": "HfF₄(100)", "note": "[Hf with 2 hfac] + Hhfac → [Hf with 3 hfac] + HF. hfac is hexafluoroacetylacetonate. By a learned potential, the surface with 3 hfac on its Hf atom and 3 F fewer is metastable by about 1.4 eV. Its own record lists a doubt.", "r²SCAN+rVV10": 0.34, "HSE06-D3(BJ)": 0.79, "rev-vdW-DF2": 0.83, "RPBE": 2.77, "ωB97M-V": 0.33}, {"member": "HfF₄(100) with one added HfF₄ unit", "note": "[Hf with 2 hfac] + Hhfac → [Hf with 3 hfac] + HF. It starts from a rebuilt surface, 0.09 eV below the prepared one in r²SCAN+rVV10, in which the Hf atom has 6 F as neighbours. HSE06-D3(BJ), rev-vdW-DF2 and above all RPBE put the prepared surface below the rebuilt one, which shifts their values wherever only one side is rebuilt. With 2 hfac, 1 of the surface's own F has gone to a new site, and that state's energy includes this, on which the methods can differ much. With 3 hfac, 1 of the surface's own F has gone to a new site, and that state's energy includes this, on which the methods can differ much. hfac is hexafluoroacetylacetonate. Its own record lists a doubt.", "r²SCAN+rVV10": -0.17, "HSE06-D3(BJ)": 0.19, "rev-vdW-DF2": 0.13, "RPBE": 1.59, "ωB97M-V": -0.24}, {"member": "amorphous HfF₄", "note": "[Hf with 2 hfac] + Hhfac → [Hf with 3 hfac] + HF. With 3 hfac, the Hf atom has moved 2.2 Å from its site. hfac is hexafluoroacetylacetonate. By a learned potential, the surface with 3 hfac on its Hf atom and 3 F fewer is metastable by about 0.8 eV. Its own record lists a doubt.", "r²SCAN+rVV10": 0.74, "HSE06-D3(BJ)": 0.97, "rev-vdW-DF2": 0.84, "RPBE": 1.92, "ωB97M-V": 0.75}]}, {"quantity": "the energy for the atom to leave with its ligands, in eV", "methods_and_checks": ["A model of a step in thermal atomic layer etching. Materials and reagents are varied systematically, so this pair needn't be a known or workable etch. Each value is the energy of its equation's right side less the left, so a large positive one is a very unfavourable step. What isn't in square brackets is a gas. Each gas is the one written molecule, though some would condense or form dimers, as those of Al and Ga do strongly. Plane-wave PAW DFT, with no zero-point terms. Learned potentials proposed the structures, r²SCAN+rVV10 converged them, and any other method is a single point on those. RPBE has no dispersion term, so can put a state that dispersion binds, as it does a large adsorbed molecule, far too high. This sort missed our check against the temperatures at which chlorosilanes and TiCl₄ begin to etch fluoride powders, which tests only an order. Over 17 cases, the energy of an atom's whole removal from one flat face in r²SCAN+rVV10 put 28 of 38 like pairs (74%) in the measured order, where the mark was 75% and chance gives 50%. Those cases rest on seven slabs, and no other ligand or sort of surface was tested. With two or more ligands on the atom, one search alone can miss a far lower form. "], "members": [{"member": "HfF₄(-111)", "note": "[Hf with 3 hfac] → [vacancy] + HfF(hfac)₃. By a learned potential, the surface with 3 hfac on its Hf atom and 3 F fewer is metastable by about 0.5 eV. This slab ends otherwise than ZrF₄'s of the same face, with two terminal F on the site for one, so their difference isn't the element's.", "r²SCAN+rVV10": 3.28, "HSE06-D3(BJ)": 2.55, "rev-vdW-DF2": 2.03, "ωB97M-V": 3.2}, {"member": "HfF₄(100)", "note": "[Hf with 3 hfac] → [vacancy] + HfF(hfac)₃. By a learned potential, the surface with 3 hfac on its Hf atom and 3 F fewer is metastable by about 1.4 eV. Its own record lists a doubt.", "r²SCAN+rVV10": 3.6, "HSE06-D3(BJ)": 2.52, "rev-vdW-DF2": 1.89, "RPBE": -3.15, "ωB97M-V": 3.63}, {"member": "HfF₄(100) with one added HfF₄ unit", "note": "[Hf with 3 hfac] → [vacancy] + HfF(hfac)₃. It starts from a rebuilt surface, 0.09 eV below the prepared one in r²SCAN+rVV10, in which the Hf atom has 6 F as neighbours. HSE06-D3(BJ), rev-vdW-DF2 and above all RPBE put the prepared surface below the rebuilt one, which shifts their values wherever only one side is rebuilt. With 3 hfac, 1 of the surface's own F has gone to a new site, and that state's energy includes this, on which the methods can differ much. Its own record lists a doubt.", "r²SCAN+rVV10": 2.98, "HSE06-D3(BJ)": 2.2, "rev-vdW-DF2": 1.9, "RPBE": -1.5, "ωB97M-V": 3.03}, {"member": "amorphous HfF₄", "note": "[Hf with 3 hfac] → [vacancy] + HfF(hfac)₃. With 3 hfac, the Hf atom has moved 2.2 Å from its site. By a learned potential, the surface with 3 hfac on its Hf atom and 3 F fewer is metastable by about 0.8 eV. Its own record lists a doubt.", "r²SCAN+rVV10": 2.62, "HSE06-D3(BJ)": 1.86, "rev-vdW-DF2": 1.52, "RPBE": -2.37, "ωB97M-V": 2.66}]}, {"quantity": "the energy of the whole removal from this site, in eV", "methods_and_checks": ["A model of a step in thermal atomic layer etching. Materials and reagents are varied systematically, so this pair needn't be a known or workable etch. Each value is the energy of its equation's right side less the left, so a large positive one is a very unfavourable step. What isn't in square brackets is a gas. Each gas is the one written molecule, though some would condense or form dimers, as those of Al and Ga do strongly. Plane-wave PAW DFT, with no zero-point terms. Learned potentials proposed the structures, r²SCAN+rVV10 converged them, and any other method is a single point on those. RPBE has no dispersion term, so can put a state that dispersion binds, as it does a large adsorbed molecule, far too high. This sort missed our check against the temperatures at which chlorosilanes and TiCl₄ begin to etch fluoride powders, which tests only an order. Over 17 cases, the energy of an atom's whole removal from one flat face in r²SCAN+rVV10 put 28 of 38 like pairs (74%) in the measured order, where the mark was 75% and chance gives 50%. Those cases rest on seven slabs, and no other ligand or sort of surface was tested. With two or more ligands on the atom, one search alone can miss a far lower form. "], "members": [{"member": "HfF₄(-111)", "note": "[surface] + 3 Hhfac → [vacancy] + HfF(hfac)₃ + 3 HF. This slab ends otherwise than ZrF₄'s of the same face, with two terminal F on the site for one, so their difference isn't the element's.", "r²SCAN+rVV10": 2.35, "HSE06-D3(BJ)": 2.33, "rev-vdW-DF2": 2.09, "ωB97M-V": 2.19}, {"member": "HfF₄(100)", "note": "[surface] + 3 Hhfac → [vacancy] + HfF(hfac)₃ + 3 HF. Its own record lists a doubt.", "r²SCAN+rVV10": 3.04, "HSE06-D3(BJ)": 2.77, "rev-vdW-DF2": 2.44, "RPBE": 1.63, "ωB97M-V": 2.92}, {"member": "HfF₄(100) with one added HfF₄ unit", "note": "[surface] + 3 Hhfac → [vacancy] + HfF(hfac)₃ + 3 HF. It starts from a rebuilt surface, 0.09 eV below the prepared one in r²SCAN+rVV10, in which the Hf atom has 6 F as neighbours. HSE06-D3(BJ), rev-vdW-DF2 and above all RPBE put the prepared surface below the rebuilt one, which shifts their values wherever only one side is rebuilt. Its own record lists a doubt.", "r²SCAN+rVV10": 1.61, "HSE06-D3(BJ)": 1.15, "RPBE": 0.04, "ωB97M-V": 1.5}, {"member": "amorphous HfF₄", "note": "[surface] + 3 Hhfac → [vacancy] + HfF(hfac)₃ + 3 HF. Its own record lists a doubt.", "r²SCAN+rVV10": 2.39, "HSE06-D3(BJ)": 2.26, "rev-vdW-DF2": 1.97, "RPBE": 1.53, "ωB97M-V": 2.29}]}]}